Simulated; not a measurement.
{"formula": "Pb2Cl3F", "space_group": "C2/m", "property": "spin–orbit splittings at the band edges", "method": {"name": "r²SCAN with spin–orbit coupling", "program": "dft", "known_error": "In our tests on 11 semiconductors with no atom heavier than tellurium, r²SCAN's split-off energies were typically 5% under the measured ones (in Carrier and Wei, arXiv:cond-mat/0403409), while its gaps are usually too narrow, and its spin splittings have had only one test against measurement (Sakano et al., arXiv:1205.3005)."}, "notes": ["The bands, and so the gap, were made self-consistent with spin–orbit coupling, with no atom moved.", "The crystal has an inversion, which with time reversal keeps every level twofold, so no band's spins are split.", "Coordinates of k are in the reciprocal axes of the conventional cell.", "The remaining notes are on the crystal's structure and ground state.", "Without spin–orbit coupling, the gap in r²SCAN+rVV10 of a halide of Tl or Pb is typically about 10% too narrow.", "With spin–orbit coupling a gap in r²SCAN+rVV10 is usually too narrow, so it needn't be nearer the real one than the gap without."], "structure": {"cell": {"a": 15.805, "b": 4.272, "c": 10.472, "beta": 114.34}, "sites": [["Pb", "4i", 0.1051, 0, 0.4332], ["Pb", "4i", 0.3634, 0, 0.1785], ["Cl", "4i", 0.1559, 0, 1.0093], ["Cl", "4i", 0.2775, 0, 0.3833], ["Cl", "4i", 0.4447, 0, 0.7698], ["F", "4i", 0.0664, 0, 0.6492]], "relaxed_in": "r²SCAN+rVV10", "starting_structure": "a calculated one from the Alexandria database"}, "values": {"r²SCAN_gap_without_the_coupling_eV": 3.49, "r²SCAN_gap_with_the_coupling_eV": 3.15, "valence_top_at": "near k = (0, 0.25, 0)", "conduction_bottom_at": "zone-boundary point k = (1, 0, −0.5)", "valence_spin_splitting_meV": 0, "valence_spin_splitting_coefficient_α_eV_Å": 0, "conduction_spin_splitting_meV": 0, "conduction_spin_splitting_coefficient_α_eV_Å": 0}, "ground_state": {"method": "r²SCAN+rVV10", "program": "dft", "energy_above_hull_meV_per_atom": 100, "magnetic_order": "none"}, "notes_on_the_results": {"notes": ["Without the coupling, neither edge is a threefold level that lies clear of the other bands, so no split-off energy is given."]}, "run_times": {"this_property": ["r²SCAN single point, 2 runs (12 atoms): 11 s (36 k-points) and 17 s (135 k-points) on 4 vCPUs (Intel Xeon).", "r²SCAN single point with band energies (12 atoms, 36 k-points, bands at 86 k-points): 10 s on 16 vCPUs (Intel Xeon).", "r²SCAN single point with band energies, 2 runs (12 atoms, 36 k-points): 10 s (bands at 25 k-points) and 15 s (bands at 26 k-points) on 4 vCPUs (Intel Xeon).", "r²SCAN+SOC single point with band energies (12 atoms, 36 k-points, with a search for the band edges over many further k-points): 10 s on 16 vCPUs (Intel Xeon).", "Together these used 8.9 vCPU-minutes."]}}